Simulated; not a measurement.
{"fragment": "O", "formula": "O", "covered_by": "Si*, 24 in the cell, or 17.7 a nm²", "face": "Mo₃Si(110)", "about": "Part of a network of reactions for the thermal atomic layer deposition of Mo3Si on itself. The slab was cut from the crystal at rev-vdW-DF2's lattice (a = 4.891 Å), and is 6.7 Å thick, with its lowest 44% of atoms held and Si outermost. In rev-vdW-DF2 it had the lowest surface energy of 15 endings of 5 low-index faces that aren't polar, each in its smallest cell, at chemical potentials midway between those of the film's equilibria with its two neighbouring solids. In rev-vdW-DF2's tests of this slab with Cl, CO and an adatom, a finer k-mesh than the energies' moved an energy of adsorption by up to 0.008 eV (0.5%), a wider cell (where the site was the same) by 0.005 eV (0.3%), and more held layers by 0.05 eV (3.1%), where the percentages are of those energies' mean size.", "method": "Plane-wave PAW DFT in our DFT code. rev-vdW-DF2 made the structures and vibrations, from starts that learned potentials proposed, and r²SCAN+rVV10, optB88-vdW and RPBE are single points on those structures. optB88-vdW is close kin to rev-vdW-DF2, so their agreement shows little. RPBE has no dispersion, so it binds large fragments too weakly, to the slab and to each other. A star marks what is adsorbed. Energies are electronic, with no zero-point energy unless they say so. PET-MAD ran with D3 dispersion. The slab is Mo48Si24, with its lowest 32 atoms held, in a cell of 1.35 nm² by 22.5 Å, with a dipole correction. Its k-mesh is 2×2 shifted for structures and 3×3 shifted for energies, which are extrapolated from a Gaussian smearing of 0.2 eV. Each energy had a search for lower electronic states. rev-vdW-DF2's also tested for a magnet, and the other methods have spin only where it found one. In a bond or a structure the slab's atoms are marked (s) and the layer's (l), and z is from the slab's highest atom under the layer alone. Atoms count as bonded within 1.22 times the sum of their covalent radii plus 0.1 Å, and hollows of different stacking aren't told apart. Wavenumbers are with the slab held still, so by the reduced mass the stretch of a bond to one of its atoms is too low, by up to about half where that atom is much the lighter. The layer is held still too, so the stretch of a heavy atom's bond to one of its light atoms can be several times too low. The layer serves as the surface. Its atoms stay near their places in the lowest arrangement found in which all touch the slab, and none of the slab's moves by over about 1.8 Å. Each energy is taken against that layer alone. Whatever the equation names is added to the whole layer. Whether such a layer would form, or last at a process's temperature, isn't tested here.", "the_layer_alone_in_rev-vdW-DF2": {"copies_by_their_bonds": {"Si to 1 Si": 7, "Si to 3 Mo and 2 Si": 5, "Si to 2 Mo and 2 Si": 4, "Si to 1 Mo": 3, "Si to 2 Mo and 1 Si": 2, "Si to 3 Mo and 1 Si": 2, "Si to 3 Mo and 3 Si": 1}, "contacts_of_bonding_length_between_copies": {"Si–Si": 40}}, "known_errors": ["Against 9 binding energies of H, O and small molecules on Ru, Rh and Ir, derived from measurements, the mean absolute error was 0.33 eV (29% of the mean size) in rev-vdW-DF2, 0.49 (43%) in r²SCAN+rVV10, 0.33 (29%) in optB88-vdW and 0.29 (25%) in RPBE. In rev-vdW-DF2, all of them were too strong. RPBE's error is mostly that of NH₃ and two alkanes, which it binds too weakly or not at all. In rev-vdW-DF2, 7 differences between them of over 0.2 eV (0.61 on average) were 25% off, and 100% had the right sign. So rev-vdW-DF2 missed our pass mark (0.2 eV and 25%, with differences under 50% off and 85% right in sign). Trends between faces are barely tested. No measured case had a halogen, a precursor or a large ligand, or was on Mo or a compound.", "That check is of clean faces. Among spectators only two values were checked, water's binding among O on Ru and CO's barrier to burning among O on Rh (with 0.44 of a layer, against the measured 0.5), and the mean absolute error was 0.18 eV (20% of the mean size) in rev-vdW-DF2, 0.33 (37%) in r²SCAN+rVV10, 0.18 (21%) in optB88-vdW and 0.27 (30%) in RPBE. These are too few for a pass.", "A lower arrangement may exist. A fragment that is no step's reactant has seldom had such a start.", "Of 161 random states and tops on covered faces, a search twice as long from another seed found one lower by over 0.1 eV for 29 (18%), by 1.12 eV at most, and only a higher one for 25. It found one for 1 of the 2 that had none.", "In 14 random cases with no spin in the narrower cells, VASP's r²SCAN+rVV10 gave the saddles' heights over their two ends within 0.008 eV of this program's on average (1.0% of their mean size), and 0.04 eV at worst."], "search": "The learned potential PET-MAD relaxed 32 starts. Another learned potential relaxed the lowest again, with more starts. DFT relaxed 3 of the proposed structures.", "reaction": "H2O(g) → O* + H2(g)", "its_energy_eV": {"covered": {"rev-vdW-DF2": -1.5, "r²SCAN+rVV10": -1.65, "optB88-vdW": -1.62, "RPBE": -1.12, "range": "0.53 eV, 36% of their mean size (0.15 eV without RPBE)", "signs": "agree"}, "clean": {"rev-vdW-DF2": -0.66, "r²SCAN+rVV10": -0.6, "optB88-vdW": -0.76, "RPBE": -0.25}}, "rise_from_the_clean_face_eV": {"rev-vdW-DF2": -0.83, "r²SCAN+rVV10": -1.05, "optB88-vdW": -0.86, "RPBE": -0.87, "range": "0.22 eV, 24% of their mean size (0.22 eV without RPBE)", "signs": "agree"}, "in_rev-vdW-DF2": {"bonded": "O to 2 Si", "bonded_on_the_clean_face": "O to 2 Mo and 1 Si", "bonds_to_the_slab_Å": {"O1–Si(l)": [1.69, 1.7]}, "bader_charge_e": -1.61, "work_function_eV": {"the_layer_alone": 4.65, "with_it": 4.71}, "wavenumbers_cm-1": "235 498 639", "structure_Å": "O1 0.00 0.00 3.15; Si(l) 1.36 -0.49 2.29; Si(l) -1.17 0.82 2.24"}, "run_times": ["a search for a fragment's layers with the learned potential PET-MAD (104 atoms): 2,033 s on 16 vCPUs (AMD EPYC).", "anneals by molecular dynamics, and relaxations with a learned potential, and not DFT (96 atoms): 96 s on one shared H100.", "relaxations with a learned potential, and not DFT, 2 runs (96 to 97 atoms): 3 to 5 s each on one shared H100.", "rev-vdW-DF2 relaxation of a slab in our DFT code, 8 runs (96 to 97 atoms): 106 to 310 s each on 16 vCPUs (AMD EPYC, Intel Xeon).", "rev-vdW-DF2 single point on a slab in our DFT code, with a search for lower electronic states, 3 runs (96 to 97 atoms): 46 to 426 s each on 16 vCPUs (AMD EPYC, Intel Xeon).", "a search for a fragment's poses with the learned potential PET-MAD (97 atoms): 155 s on 16 vCPUs (Intel Xeon).", "r²SCAN+rVV10 single point on a slab in our DFT code, with a search for lower electronic states, 2 runs (96 to 97 atoms): 179 to 293 s each on 16 vCPUs (AMD EPYC).", "optB88-vdW single point on a slab in our DFT code, with a search for lower electronic states, 2 runs (96 to 97 atoms): 57 to 73 s each on 16 vCPUs (AMD EPYC).", "RPBE single point on a slab in our DFT code, with a search for lower electronic states, 2 runs (96 to 97 atoms): 52 s each on 16 vCPUs (AMD EPYC).", "rev-vdW-DF2 force constants of an adsorbate by finite differences in our DFT code (97 atoms): 96 s on 16 vCPUs (Intel Xeon)."]}